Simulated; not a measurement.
{"material": "amorphous SiO₂/largely crystalline HfO₂ with an oxide layer of 75% Tb and 25% Sc", "family": "dipole layers between amorphous silica and largely crystalline hafnia", "design": {"dopant": "Sc", "codopant": "Tb", "share": 75}, "added_cations_1e14_per_cm2": {"Sc": 1.81, "Tb": 5.44}, "method": "Learned potentials made this structure. NEP89 quenched the two films, and PET-MAD relaxed them, and then, with every mass set to 25 u, melted the middle of the stack at 5000 K, held it at 3200 K for 4.5 ps, cooled it to 1400 K in 9 ps and then to 100 K, and relaxed it. r²SCAN in our DFT code at 500 eV (PAW, Γ point, dipole correction) then relaxed it for up to 12 steps, towards 0.12 eV/Å. Atoms tagged 0 stayed where the potentials put them, and those tagged 2 moved as one body. The undoped stacks' and crystalline oxides' values were calculated beforehand in our DFT code, with the same PAW files. A threshold shift is the vacuum step of a blank, which is the same stack with a layer of HfO₂, less this stack's. The learned potential is poor for open 4f shells, so it melted Y in place of Tb, and only the DFT relaxation tells the two apart. There Tb is trivalent, with its 4f electrons held in the core, so their levels are left out of the gap.", "check_against_measurements": "This method missed its check: for six elements, differences between mean shifts were 0.32 V off, where 0.25 was allowed and predicting no change gives 0.44. That supports a large change's direction, and not its size. The other quantities are unchecked. Measured with Sc alone, in other stacks: −0.05 V for a whole film of its oxide, with fixed charge taken out (Adachi et al., ECS Transactions 11(4), 157, 2007). No measured shift was compared for Tb.", "limits": "There is no silicon channel, gate metal or fixed charge, and the layer was put at the interface by hand. The potentials have no explicit long-range electrostatics. PET-MAD's energies favour large dipoles more than r²SCAN's do, so it probably exaggerates differences between layers. The slab's free faces can set its gap. The melt's height is fixed by an assumed volume for each oxide, which the added thickness mostly repeats.", "note": "This is one small glass. Its step scatters from glass to glass by 0.6 to 1.2 V, depending on the layer, so only the mean of many is a prediction. A state's shares are as our DFT code divides it among the atoms, and another division would give other shares.", "caution": "Some of these results are doubtful; see the notes after them.", "zero_of_the_shifts": "The blank only adds HfO₂ to HfO₂, which should shift nothing, yet its vacuum step lies 0.26 ± 0.05 V from that of the stack with no layer, for an unknown cause. So the zero of these shifts is unsure by about that much, and those from the blank were mostly more negative than the measured ones. This layer's mean shift is negative from the blank and positive from the stack with no layer, so the calculation doesn't show which way it moves a threshold.", "threshold_shift_of_all_cells_V": {"mean": -0.254, "standard_error": 0.078, "cells": 127, "mean_from_the_stack_with_no_layer": 0.014}, "r2SCAN": {"vacuum_step_hafnia_less_silica_eV": 0.23, "slab_gap_eV": 3.676, "highest_filled_state_shares": {"Si": 0.0, "O": 0.95, "Hf": 0.05, "Tb": 0.0, "Sc": 0.0}, "lowest_empty_state_shares": {"Si": 0.16, "O": 0.54, "Hf": 0.01, "Tb": 0.01, "Sc": 0.29}, "threshold_shift_V": -2.082, "largest_force_left_eV_per_angstrom": 0.092, "dopants": {"Sc": {"effective_coordination_number": 3.57, "oxygen_bond_angstrom": 1.998, "share_of_its_oxygens_on_Si": 0.57, "share_of_its_oxygens_on_Hf": 0.14}, "Tb": {"effective_coordination_number": 5.7, "oxygen_bond_angstrom": 2.295, "share_of_its_oxygens_on_Si": 0.44, "share_of_its_oxygens_on_Hf": 0.56}}, "Si_O_Si_bridges": 40, "oxygens_on_one_Si": 15, "O_O_bonds": 0}, "structure_from_the_learned_potentials": {"cell_angstrom": [10.5, 10.5, 29.0], "elements": "Si Si Si O O O O O Si O O O O O O O O O Si O Si O O O Si O O O O O Si O Si O O Si Si O Si Si Si O O O Si O O O Si O O Si O Si Si O O O O O O O O Si O O O Si Si O Si Si Hf O O Hf Hf O Hf O O O O O O Hf O Hf O Hf Hf O O Hf Hf O O O O Hf O O Hf O O O O Hf Hf Hf O Hf O O O O O Hf O O O O O Hf O Hf Hf O Hf O O O Hf O Hf O O O O O Hf O O O Tb Sc Tb O Tb O Tb Tb O O O O Sc O O O O O O Tb", "tags": "10100011001001011011010010101011010110001111011001101101000110010101100012212221222112122222121212221112112111221111212111212122111122222121112111111111111111111111", "positions_angstrom": [[4.067, 8.623, 12.959], [5.356, 6.507, 5.887], [5.531, 1.618, 9.228], [4.18, 5.397, 5.726], [1.628, 4.806, 5.655], [1.114, 8.47, 7.821], [4.992, 2.531, 10.459], [3.91, 5.148, 14.738], [8.049, 5.33, 6.099], [6.78, 2.412, 8.552], [5.034, 4.382, 12.501], [6.089, 2.103, 6.035], [2.906, 4.525, 7.951], [2.806, 3.605, 11.547], [0.042, 10.028, 6.023], [10.455, 3.929, 19.849], [4.363, 5.071, 10.029], [6.75, 5.894, 5.294], [3.07, 5.563, 9.165], [5.173, 9.48, 12.03], [1.043, 8.726, 6.229], [5.537, 8.084, 9.772], [2.514, 9.02, 5.67], [9.442, 9.755, 8.355], [0.434, 1.789, 9.49], [4.476, 9.098, 7.574], [0.122, 7.964, 12.561], [7.927, 3.803, 6.608], [0.74, 2.083, 14.287], [8.487, 1.21, 6.804], [9.172, 3.776, 10.756], [9.506, 2.406, 9.879], [0.017, 8.71, 8.979], [8.959, 6.138, 13.669], [3.513, 2.834, 6.014], [1.571, 4.723, 11.52], [10.424, 4.36, 16.68], [0.571, 7.324, 5.569], [4.574, 1.642, 6.387], [4.758, 7.742, 8.407], [4.967, 5.636, 13.616], [9.82, 6.592, 20.099], [6.019, 0.209, 9.859], [10.243, 5.429, 17.898], [0.358, 5.767, 6.008], [0.119, 4.07, 11.452], [1.668, 1.587, 10.336], [5.62, 6.753, 7.47], [9.351, 6.058, 8.534], [0.724, 9.244, 10.335], [8.916, 4.962, 9.646], [4.083, 9.208, 5.993], [1.805, 5.615, 10.178], [1.05, 9.152, 11.937], [9.804, 0.37, 7.227], [9.67, 7.392, 9.388], [4.896, 7.964, 5.268], [0.142, 5.61, 7.629], [4.504, 1.344, 7.991], [4.245, 9.23, 14.398], [1.751, 5.365, 12.962], [0.369, 1.413, 7.931], [4.37, 0.25, 5.569], [4.37, 3.858, 11.106], [9.456, 5.36, 5.272], [8.732, 1.064, 13.698], [3.315, 7.041, 8.574], [10.323, 0.774, 13.908], [6.085, 9.311, 10.666], [8.207, 6.273, 7.42], [3.06, 4.377, 6.327], [7.349, 2.369, 7.016], [4.354, 0.553, 15.367], [9.893, 5.259, 23.676], [6.396, 8.066, 23.731], [1.381, 1.472, 16.254], [1.147, 9.217, 23.3], [9.895, 0.009, 23.677], [8.144, 3.966, 23.305], [7.876, 3.371, 18.639], [1.145, 7.747, 21.91], [1.143, 5.222, 21.718], [2.894, 5.259, 23.671], [7.953, 8.728, 14.024], [0.314, 2.903, 17.346], [2.895, 1.383, 22.201], [4.838, 9.105, 19.038], [8.147, 9.216, 23.304], [6.392, 2.816, 23.732], [6.394, 1.38, 22.206], [1.144, 3.967, 23.299], [8.142, 2.495, 21.918], [4.914, 0.985, 17.462], [2.896, 6.633, 22.201], [8.579, 4.854, 19.546], [4.653, 10.472, 21.719], [4.768, 6.313, 17.862], [2.896, 8.069, 23.727], [4.65, 5.223, 21.72], [4.645, 3.966, 23.302], [2.523, 4.651, 18.454], [2.955, 6.428, 20.171], [1.055, 8.995, 16.822], [8.146, 7.746, 21.915], [9.861, 1.208, 20.061], [6.391, 0.278, 15.024], [8.144, 5.22, 21.721], [6.15, 7.706, 18.534], [9.428, 7.608, 18.35], [4.58, 0.492, 19.388], [4.647, 7.747, 21.913], [9.893, 1.38, 22.204], [2.509, 10.263, 16.068], [6.897, 8.267, 16.729], [10.442, 10.448, 15.375], [6.428, 1.03, 19.99], [8.144, 10.47, 21.722], [6.423, 2.487, 17.56], [6.394, 5.257, 23.678], [9.754, 7.728, 16.188], [1.938, 7.578, 15.698], [5.135, 3.455, 18.807], [1.143, 10.472, 21.717], [0.961, 2.126, 19.359], [9.898, 8.068, 23.727], [8.26, 0.117, 19.446], [4.648, 9.217, 23.302], [1.143, 2.496, 21.91], [1.195, 5.688, 19.555], [6.565, 3.124, 15.742], [9.658, 9.573, 17.94], [1.088, 7.613, 18.334], [6.396, 6.63, 22.205], [4.645, 2.497, 21.912], [9.894, 6.632, 22.203], [6.395, 0.007, 23.68], [2.896, 0.009, 23.67], [4.526, 7.04, 12.904], [2.893, 2.819, 23.725], [7.831, 8.651, 19.372], [4.507, 5.144, 19.528], [2.85, 1.504, 20.021], [9.895, 2.818, 23.729], [0.53, 10.498, 12.676], [8.217, 9.916, 16.095], [8.628, 7.671, 12.501], [2.837, 3.265, 13.984], [8.065, 3.607, 11.866], [7.8, 3.739, 14.073], [3.048, 2.384, 15.962], [7.846, 6.595, 15.676], [0.541, 6.526, 14.345], [7.527, 9.065, 11.348], [2.604, 8.796, 12.242], [6.254, 6.238, 20.044], [7.9, 6.255, 18.041], [7.026, 10.307, 13.287], [4.139, 1.607, 13.748], [1.189, 4.802, 15.73], [9.106, 4.448, 15.743], [1.22, 0.612, 18.054], [6.451, 5.652, 14.225], [7.712, 0.844, 17.662], [3.006, 5.883, 16.617]]}, "structure_after_r2SCAN": {"cell_angstrom": [10.5, 10.5, 29.0], "elements": "Si Si Si O O O O O Si O O O O O O O O O Si O Si O O O Si O O O O O Si O Si O O Si Si O Si Si Si O O O Si O O O Si O O Si O Si Si O O O O O O O O Si O O O Si Si O Si Si Hf O O Hf Hf O Hf O O O O O O Hf O Hf O Hf Hf O O Hf Hf O O O O Hf O O Hf O O O O Hf Hf Hf O Hf O O O O O Hf O O O O O Hf O Hf Hf O Hf O O O Hf O Hf O O O O O Hf O O O Tb Sc Tb O Tb O Tb Tb O O O O Sc O O O O O O Tb", "tags": "10100011001001011011010010101011010110001111011001101101000110010101100012212221222112122222121212221112112111221111212111212122111122222121112111111111111111111111", "positions_angstrom": [[4.118, 8.711, 12.915], [5.356, 6.507, 5.887], [5.524, 1.634, 9.225], [4.18, 5.397, 5.726], [1.628, 4.806, 5.655], [1.114, 8.47, 7.821], [4.985, 2.546, 10.45], [3.959, 5.325, 14.721], [8.049, 5.33, 6.099], [6.78, 2.412, 8.552], [4.91, 4.426, 12.494], [6.089, 2.103, 6.035], [2.906, 4.525, 7.951], [2.752, 3.573, 11.469], [0.042, 10.028, 6.023], [10.554, 4.026, 19.73], [4.34, 5.082, 10.02], [6.75, 5.894, 5.294], [3.048, 5.568, 9.162], [5.243, 9.539, 11.987], [1.043, 8.726, 6.229], [5.542, 8.091, 9.761], [2.514, 9.02, 5.67], [9.442, 9.755, 8.355], [0.445, 1.767, 9.491], [4.476, 9.098, 7.574], [0.19, 8.019, 12.543], [7.927, 3.803, 6.608], [0.831, 2.2, 14.166], [8.487, 1.21, 6.804], [9.139, 3.757, 10.709], [9.516, 2.378, 9.875], [0.017, 8.71, 8.979], [8.901, 6.196, 13.47], [3.513, 2.834, 6.014], [1.53, 4.696, 11.48], [10.574, 4.449, 16.574], [0.571, 7.324, 5.569], [4.574, 1.642, 6.387], [4.758, 7.742, 8.407], [4.972, 5.741, 13.541], [9.949, 6.694, 19.951], [6.027, 0.223, 9.813], [10.366, 5.525, 17.771], [0.358, 5.767, 6.008], [0.056, 4.076, 11.457], [1.697, 1.547, 10.304], [5.62, 6.753, 7.47], [9.351, 6.058, 8.534], [0.746, 9.252, 10.309], [8.916, 4.933, 9.595], [4.083, 9.208, 5.993], [1.75, 5.588, 10.131], [1.097, 9.212, 11.913], [9.804, 0.37, 7.227], [9.67, 7.39, 9.386], [4.896, 7.964, 5.268], [0.142, 5.61, 7.629], [4.504, 1.344, 7.991], [4.353, 9.29, 14.358], [1.762, 5.372, 12.893], [0.369, 1.413, 7.931], [4.37, 0.25, 5.569], [4.32, 3.86, 11.085], [9.456, 5.36, 5.272], [8.801, 1.24, 13.573], [3.315, 7.041, 8.574], [10.38, 0.916, 13.794], [6.121, 9.333, 10.618], [8.207, 6.273, 7.42], [3.06, 4.377, 6.327], [7.349, 2.369, 7.016], [4.432, 0.652, 15.286], [10.016, 5.355, 23.534], [6.519, 8.162, 23.589], [1.457, 1.561, 16.139], [1.269, 9.313, 23.158], [10.018, 0.105, 23.535], [8.266, 4.063, 23.163], [8.021, 3.483, 18.492], [1.268, 7.843, 21.768], [1.266, 5.319, 21.576], [3.016, 5.356, 23.529], [8.014, 8.884, 13.896], [0.373, 2.978, 17.221], [3.018, 1.48, 22.059], [4.94, 9.218, 18.9], [8.269, 9.312, 23.162], [6.514, 2.913, 23.59], [6.516, 1.476, 22.065], [1.267, 4.063, 23.158], [8.265, 2.592, 21.776], [5.041, 1.092, 17.343], [3.018, 6.729, 22.06], [8.69, 4.948, 19.435], [4.776, 10.569, 21.577], [4.895, 6.407, 17.739], [3.018, 8.166, 23.585], [4.773, 5.32, 21.578], [4.768, 4.063, 23.16], [2.643, 4.711, 18.363], [3.076, 6.536, 20.023], [1.116, 9.093, 16.643], [8.268, 7.842, 21.774], [9.972, 1.304, 19.921], [6.482, 0.422, 14.916], [8.266, 5.316, 21.579], [6.246, 7.812, 18.431], [9.543, 7.678, 18.198], [4.7, 0.6, 19.282], [4.77, 7.844, 21.771], [10.015, 1.477, 22.062], [2.571, 10.348, 15.926], [6.908, 8.372, 16.595], [10.493, 10.575, 15.245], [6.557, 1.127, 19.852], [8.267, 10.567, 21.58], [6.554, 2.592, 17.455], [6.517, 5.353, 23.537], [9.751, 7.811, 16.037], [1.92, 7.701, 15.458], [5.277, 3.539, 18.714], [1.266, 10.568, 21.576], [1.08, 2.22, 19.246], [10.02, 8.165, 23.586], [8.379, 0.205, 19.326], [4.771, 9.313, 23.16], [1.265, 2.592, 21.768], [1.316, 5.767, 19.441], [6.74, 3.314, 15.668], [9.796, 9.641, 17.798], [1.25, 7.658, 18.101], [6.519, 6.727, 22.063], [4.768, 2.594, 21.77], [10.017, 6.728, 22.061], [6.518, 0.103, 23.538], [3.019, 0.106, 23.528], [4.529, 7.121, 12.793], [3.015, 2.915, 23.584], [7.947, 8.741, 19.211], [4.624, 5.229, 19.4], [2.973, 1.607, 19.889], [10.018, 2.915, 23.587], [0.535, 10.578, 12.577], [8.293, 9.989, 15.981], [8.686, 7.797, 12.407], [2.939, 3.414, 13.962], [7.959, 3.587, 11.735], [7.927, 3.878, 13.939], [3.147, 2.431, 15.895], [7.823, 6.67, 15.59], [0.48, 6.485, 14.294], [7.595, 9.117, 11.211], [2.664, 8.934, 12.198], [6.379, 6.327, 19.911], [8.004, 6.357, 17.898], [7.088, 10.48, 13.185], [4.239, 1.7, 13.664], [1.38, 4.85, 15.666], [9.345, 4.664, 15.529], [1.324, 0.718, 17.938], [6.476, 5.735, 14.063], [7.84, 0.946, 17.55], [3.035, 6.131, 16.573]]}, "notes_on_the_results": {"known_limit": "Where our DFT code holds a lanthanide's 4f shell in the core, it uses pslibrary's PAW files with an added f projector. That projector was set by agreement with VASP, so a repeat in VASP isn't wholly independent. "}, "run_times": ["melt and quench of 2 cells with the learned potential PET-MAD, 64 runs (164 atoms): 1,965 to 4,419 s each on 4 vCPUs (AMD EPYC, Intel Xeon).", "r²SCAN relaxation in our DFT code, 128 runs (164 atoms): 109 to 863 s each on 16 vCPUs (AMD EPYC, Intel Xeon).", "HSE06 single point in our DFT code, 4 runs (164 atoms): 542 to 845 s each on 16 vCPUs (AMD EPYC, Intel Xeon)."]}